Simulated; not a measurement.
{"formula": "CeRuSiH", "space_group": "P4/nmm", "property": "plasma frequency and Fermi velocity", "method": {"name": "r²SCAN", "program": "The DFT code and BoltzTraP2 26.3.1", "known_error": "In our tests on 28 metals, its plasma frequencies missed the measured ones by 13% in the median and were mostly too high, most of all in the magnets Fe and FeSn, at 1.7 and 2.6 times the measured."}, "notes": ["BoltzTraP2 interpolated the bands from 1606 irreducible k-points. The sums over the Fermi surface are at 300 K, without spin–orbit coupling, averaged over magnetic domains. The plasma frequency is Drude's, unscreened. All electrons are taken to have one mean free path λ, which isn't calculated. Correlations that make electrons heavier are left out.", "These are the figures of the magnetic order that is given, and can change much with that order.", "Where Ce's 4f states lie at the Fermi level, their correlation can make the real velocity and plasma frequency far lower.", "The remaining notes are on the crystal's structure and ground state.", "r²SCAN leaves the 4f electron of trivalent Ce at the Fermi level, which can make an insulator a metal. A partly filled 4f shell has several states in r²SCAN, and a calculation can end in one that is up to 0.1 eV per atom above the lowest.", "r²SCAN can give a metal moments that are too large, or that the real one lacks, and can choose the wrong order."], "values": {"plasma_frequency_eV": 1.85, "rms_fermi_velocity_1e5_m_per_s": 2.15, "resistivity_times_mean_free_path_1e-16_ohm_m2": 33.9, "lowest_plasma_frequency_eV": 1.51, "highest_plasma_frequency_eV": 2.0, "resistivity_times_mean_free_path_along_best_axis_1e-16_ohm_m2": 28.9, "resistivity_times_mean_free_path_along_worst_axis_1e-16_ohm_m2": 51.2}, "structure": {"origin_choice": 2, "cell": {"a": 4.181, "c": 7.414}, "sites": [["Ce", "2c", 0.25, 0.25, 0.3302], ["Ru", "2a", 0.75, 0.25, 0], ["Si", "2c", 0.25, 0.25, 0.8498], ["H", "2b", 0.75, 0.25, 0.5]], "relaxed_in": "r²SCAN", "starting_structure": "a calculated one from the Materials Project"}, "ground_state": {"method": "r²SCAN", "program": "dft", "energy_above_hull_meV_per_atom": 15, "magnetic_order": "antiferromagnetic"}, "notes_on_the_results": {"notes": ["The plasma frequency is 2.00 eV in the ab plane and 1.51 along c, with a root mean square of 1.85. On their own k-mesh, these sums have 0.46 states per eV and atom at the Fermi level.", "The resistivity times λ is 28.9 × 10⁻¹⁶ Ω m² in the ab plane and 51.2 along c, with a harmonic mean of 33.9."]}, "run_times": {"this_property": ["r²SCAN single point with band energies, 9 runs (16 atoms, 360 k-points, spin-polarised): from 2.2 min (bands at 222 k-points) to 3.6 min (bands at 536 k-points) on 16 vCPUs (AMD EPYC), summing to 23 min.", "BoltzTraP2, band interpolation and Boltzmann transport, 4 runs (16 atoms, 22 bands): from 7 s (91 irreducible k-points) to 16 s (1,606 irreducible k-points) on 4 vCPUs (AMD EPYC), summing to 38 s.", "Together these used 6.2 vCPU-hours."]}}